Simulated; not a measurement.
{"subject": "Diffusion of one Cu adatom on Al(111) with Au in a quarter of its top layer", "series": ["Adatoms on Al(111) with Au in a quarter of its top layer, in which the adatom changes", "Cu adatoms on Al(111), with a solute in a quarter of its top layer, in which the solute changes"], "substrate": "The cell has Al₆₀Au₄ and one adatom, in 11.28 × 11.28 Å at 60°, and is 22.4 Å high. It was cut from the fcc crystal (a = 3.990 Å in r²SCAN+rVV10), with close-packed rows along x, and its lowest 32 atoms are held. The added element's arrangement is a chosen model, p(2×2), and wasn't compared with others, such as mixed, clustered or misfitted ones. The clean slab was relaxed in each semilocal method, also from one random shake, which found nothing lower by over 0.02 eV. No other reconstruction was tried, whatever the real face does.", "method": {"r²SCAN+rVV10": "Plane-wave PAW in the DFT code, with a cutoff of 450 eV (the middle of a smooth one), 3 × 3 k-points centred on Γ, Gaussian smearing of 0.15 eV extrapolated to zero, and a dipole correction. Sites and saddles were run without spin, unless a test of each found a lower magnetic state. Each site and saddle is converged to 0.03 eV/Å on DFT's own forces, and each saddle's DFT curvature along its path is negative or nearly zero, unless a doubt says otherwise. Forces had an SCF tolerance of 1e-6 eV an atom, which is looser than the default. Each energy had the default, and the program's search for lower electronic states.", "PBEsol": "Converged in the same way at its own lattice constant (+0.6%), with a cutoff of 420 eV. Its points began at r²SCAN+rVV10's, and it had no search of its own for other sites or paths.", "RPBE": "Converged in the same way at its own lattice constant (+1.9%), with a cutoff of 420 eV. Its points began at r²SCAN+rVV10's, and it had no search of its own for other sites or paths.", "search": "The learned potential PET-MAD-S v1.6.0 and then PET-OMAD-S v1.0.0, corrected to this case's 52 r²SCAN+rVV10 points, proposed the structures. From 9 unlike places it found 4 sites and traced 4 paths between sites, and 6 exchanges with one surface atom, of which DFT followed the lowest if it came within about 0.6 eV of the hops. Every energy here is DFT's, but which sites a saddle joins, and the stability of each point in other directions, rest on that corrected potential.", "left_out": "The energies have no zero-point or thermal part, and no spin–orbit coupling. The cell is neutral, and the surface has no defects but those named."}, "known_errors": ["No measurement on a strained, capped, alloyed or partly covered metal was compared. Against 87 measured barriers on flat faces, mostly of metals, r²SCAN+rVV10's median error is 26% (0.08 eV), more often too high than too low, which misses our mark of 20%. Between cases that share an adatom or a substrate and differ by over 0.1 eV, it has the right order in 169 of 186 pairs, with a mean error of 47% of the mean difference. The measurements have errors too, and those of different laboratories sometimes differ severalfold. On the 67 that all three have, the median errors are 25% in r²SCAN+rVV10, 26% in PBEsol and 19% in RPBE.", "Against 26 measured adsorption energies of metal atoms, nearly all on metals, r²SCAN+rVV10's median error is 26% (0.53 eV; always guessing the measured median gives 15%), and it binds too strongly in 21. That misses our mark of 10%.", "A harder search from other starts, begun on another potential, was made for 24 random cases of this sort. It changed none of 31 barriers by over 0.03 eV, and 2 more had a value in only one of the searches. Rearranged structures are only met by chance, and it met one over 0.1 eV below the usual search's lowest in 1 of those cases. In one its lowest site was 1.6 eV (20%) higher.", "In 15 random cases on flat metals, two more layers with a finer k-mesh and more vacuum changed barriers by a mean of 0.01 eV (2% of their mean size) and at most 0.03 eV, and adsorption energies by a mean of 0.04 eV (1% or less of their mean size) and at most 0.14 eV. In 1 case the larger cell gave no barrier. In one more the two cells' lowest sites were unlike structures, 2.8 eV apart.", "In 11 random cases on flat metals, a wider cell changed barriers by a mean of 0.01 eV (3% of their mean size) and at most 0.07 eV, and adsorption energies by a mean of 0.04 eV (1% of their mean size) and at most 0.11 eV. In one more the two cells' lowest sites were unlike structures, 1.1 eV apart."], "meanings": "An adsorption energy is from the clean slab and the free atom, and is negative where the atom binds. A barrier for hopping is the highest saddle on the lowest route that was found from the adatom's lowest site to a copy of it, less that site's energy. A structure counts as rearranged, and not as a site, if an atom of the slab has left its place, or if the adatom lies over 2 Å below where it would touch the slab from above (by covalent radii). In an exchange the adatom takes a surface atom's place, and that atom becomes the adatom. Its barrier also counts from the lowest site.", "energies_eV": {"barrier for exchange with a surface atom": {"r²SCAN+rVV10": 0.172, "PBEsol": 0.165, "RPBE": 0.187}, "adsorption energy": {"r²SCAN+rVV10": -2.971, "PBEsol": -3.044, "RPBE": -2.359}}, "not_found": ["The barrier for hopping in the easiest direction isn't given in r²SCAN+rVV10, PBEsol and RPBE, as r²SCAN+rVV10's lowest route shares its saddle with a downhill exchange, so the atom may be trapped on the way. That route's top lies 0.17, 0.17 and 0.19 eV above the site."], "agreement_between_methods": ["The adsorption energy spans 0.685 eV among these 3 methods, or 25% of their mean size.", "They agree on the sign of each energy that more than one of them gives."], "rates_per_second": {"about": "At 25, 100, 250 and 400 °C, for crossing one copy of that saddle from the site that its barrier counts from, by transition-state theory with no tunnelling or recrossing. Every method takes r²SCAN+rVV10's prefactors, which treat the adatom alone, on a held slab, as a quantum harmonic oscillator. The prefactors haven't been checked against measurements, and an error of 0.1 eV in a barrier changes a rate 49-fold at 25 °C and 5.6-fold at 400 °C.", "exchange with a surface atom": {"prefactor": "2.6e12, 2.6e12, 2.6e12, 2.6e12 (from vibrations of 3.3, 3.3 and 5.1 THz at the site, and 4.2 and 5.0 THz across the saddle)", "note": "The barrier is under 3 kT from 400 °C in r²SCAN+rVV10 and PBEsol. The motion is then no longer by separate hops, and the rate is only a scale.", "r²SCAN+rVV10": "3.2e9, 1.2e10, 5.6e10, 1.3e11", "PBEsol": "4.2e9, 1.5e10, 6.6e10, 1.5e11", "RPBE": "1.8e9, 7.7e9, 4.0e10, 1.0e11", "fastest_over_slowest": "2.4, 2, 1.6, 1.5"}}, "routes_in_r²SCAN+rVV10": {"barrier for exchange with a surface atom": "On the corrected potential the Au atom that is pushed out ends 4.5 Å from where the adatom was."}, "sites_and_saddles_in_r²SCAN+rVV10": {"lowest site": {"place": "an hcp hollow (above an atom of the second layer)", "nearest_neighbours_A": "3 Al at 2.39", "height_over_the_clean_slab's_outermost_atom_A": 1.78, "most_displaced_atom_of_the_slab": "Al, by 0.10 Å", "adatom's_Hirshfeld_moment_muB": 0.0, "change_in_the_work_function_eV": -0.08, "atoms_around_the_adatom_A": "Cu 0.00 0.00 0.00; Al 1.45 0.84 -1.70; Al -1.45 0.84 -1.70; Al 0.00 -1.68 -1.70; Au 0.00 3.33 -1.88; Au -2.88 -1.66 -1.88; Au 2.88 -1.66 -1.88; Al 0.00 0.00 -4.02"}, "saddle of the hop, whose barrier isn't given": {"energy_over_the_lowest_site_eV": 0.172, "place": "0.3 Å from a bridge", "nearest_neighbours_A": "2 Al at 2.33, 1 Au at 2.74", "height_over_the_clean_slab's_outermost_atom_A": 1.66, "most_displaced_atom_of_the_slab": "Al, by 0.20 Å", "adatom's_Hirshfeld_moment_muB": 0.0, "change_in_the_work_function_eV": -0.09, "adatom's_rough_share_of_the_motion_along_the_path": 0.76, "atoms_around_the_adatom_A": "Cu 0.00 0.00 0.00; Al -0.52 1.54 -1.67; Al 1.07 -1.22 -1.67; Au -1.92 -1.12 -1.61; Al 2.24 1.29 -1.50; Al -3.33 1.36 -1.66; Al -0.48 -3.57 -1.66; Al 0.93 0.54 -3.92"}, "end of the exchange": {"nearest_neighbours_A": "2 Al at 2.44, 1 Au at 2.51, 1 Al at 2.51, 1 Al at 2.59, 1 Al at 2.68, 1 Al at 2.75, 1 Al at 2.83", "height_over_the_clean_slab's_outermost_atom_A": -0.34, "most_displaced_atom_of_the_slab": "Au, by 2.01 Å, with its neighbours 1 Al at 2.41, 1 Cu at 2.51, 1 Al at 2.59, 1 Al at 2.70 Å", "place": "in the place of the atom that it pushed out", "adatom's_Hirshfeld_moment_muB": 0.0, "change_in_the_work_function_eV": 0.1, "atoms_around_the_adatom_A": "Cu 0.00 0.00 0.00; Al -1.00 -0.94 -2.02; Al -2.42 -0.08 0.33; Au 1.73 -0.25 1.80; Al 0.45 1.52 -1.95; Al -1.03 2.35 0.31; Al -0.92 -2.49 0.32; Al 1.84 -0.92 -1.83; Al 1.81 2.12 0.51; Al 1.90 -2.50 0.53; Al -2.40 1.54 -2.02; Al 3.67 -0.10 0.38; Al 0.45 -3.34 -1.98; Al 3.25 1.49 -1.94"}, "other site 1": {"energy_over_the_lowest_site_eV": 0.009, "place": "an fcc hollow (above no atom of the second layer)", "nearest_neighbours_A": "1 Al at 2.39, 2 Al at 2.40", "height_over_the_clean_slab's_outermost_atom_A": 1.75, "most_displaced_atom_of_the_slab": "Al, by 0.10 Å", "adatom's_Hirshfeld_moment_muB": 0.0, "change_in_the_work_function_eV": -0.11, "atoms_around_the_adatom_A": "Cu 0.00 0.00 0.00; Al 1.47 -0.86 -1.68; Al -0.01 1.71 -1.68; Al -1.49 -0.86 -1.67; Au 2.85 1.65 -1.84; Au -0.01 -3.30 -1.84; Au -2.87 1.65 -1.84"}}, "clean_surface": {"work_function_eV": {"r²SCAN+rVV10": 4.14, "PBEsol": 4.13, "RPBE": 4.0}, "top_layer's_d_band_centre_from_the_Fermi_level_eV": {"r²SCAN+rVV10": {"Au": -5.1}}}, "free_atom": {"moment_muB": {"r²SCAN+rVV10": 1.0, "PBEsol": 1.0, "RPBE": 1.0}}, "run_times": ["r²SCAN+rVV10 relaxation of a bulk metal in the DFT code (1 atoms): 7 s on 8 vCPUs (AMD EPYC).", "r²SCAN+rVV10 relaxation of a clean slab (64 atoms): 147 s on 16 vCPUs (AMD EPYC).", "search for sites and paths on the learned potential PET-MAD-S v1.6.0 (65 atoms): 523 s on 8 vCPUs (Intel Xeon).", "r²SCAN+rVV10 single points that steer the search in the DFT code, 9 runs (65 atoms): 8 to 22 s each on one H100.", "search for sites and paths on the learned potential PET-OMAD-S v1.0.0, corrected to the DFT points so far, 5 runs (65 atoms): 269 to 619 s each on 8 vCPUs (AMD EPYC).", "r²SCAN+rVV10 points that settle a minimum, and its search for lower states, in the DFT code, 3 runs (65 atoms): 31 to 41 s each on one H100.", "r²SCAN+rVV10 points that settle a saddle, and its search for lower states, in the DFT code, 7 runs (65 atoms): 29 to 44 s each on one H100.", "r²SCAN+rVV10 single point of a clean slab, with the search for lower states, in the DFT code (64 atoms): 16 s on one H100.", "r²SCAN+rVV10 states of a free atom in the DFT code (1 atoms): 31 s on 8 vCPUs (AMD EPYC).", "r²SCAN+rVV10 single points for the adatom's vibrations in the DFT code, 2 runs (65 atoms): 20 to 22 s each on one H100.", "PBEsol relaxation of a bulk metal in the DFT code (1 atoms): 5 s on 8 vCPUs (AMD EPYC).", "PBEsol relaxation of a clean slab, 2 runs (64 atoms): 11 to 22 s each on one H100.", "PBEsol single point of a clean slab, with the search for lower states, in the DFT code (64 atoms): 14 s on one H100.", "PBEsol states of a free atom in the DFT code (1 atoms): 11 s on 8 vCPUs (AMD EPYC).", "PBEsol points that settle a minimum, and its search for lower states, in the DFT code, 2 runs (65 atoms): 19 to 26 s each on one H100.", "PBEsol points that settle a saddle, and its search for lower states, in the DFT code, 5 runs (65 atoms): 28 to 38 s each on one H100.", "RPBE relaxation of a bulk metal in the DFT code (1 atoms): 6 s on 8 vCPUs (AMD EPYC).", "RPBE relaxation of a clean slab, 2 runs (64 atoms): 11 to 20 s each on one H100.", "RPBE single point of a clean slab, with the search for lower states, in the DFT code (64 atoms): 13 s on one H100.", "RPBE states of a free atom in the DFT code (1 atoms): 11 s on 8 vCPUs (AMD EPYC).", "RPBE points that settle a minimum, and its search for lower states, in the DFT code, 2 runs (65 atoms): 19 to 23 s each on one H100.", "RPBE points that settle a saddle, and its search for lower states, in the DFT code, 5 runs (65 atoms): 22 to 50 s each on one H100."]}